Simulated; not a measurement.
{"formula": "NbSe3", "space_group": "P2_1/m", "property": "lattice thermal conductivity", "of": {"temperature_K": 300}, "method": {"name": "the phonons' Boltzmann equation with three-phonon, four-phonon and isotope scattering but none by electrons, and wave-like tunnelling between branches, on forces from r²SCAN+rVV10", "program": "The DFT code, phono3py 4.13 and FourPhonon 1.3, with our own scripts for the force constants", "known_error": "In our test on six metals, against the lattice's part in published calculations that have the electrons' scattering, three came within 15% and three were about 2 to 4 times too high, and four carbides and nitrides that we checked for their high values were 4 to 9 times too high."}, "notes": ["The conductivity is a mean over directions, for the perfect lattice as it is at 0 K, whether or not that survives to this temperature.", "The force constants were fitted to the forces in 70 randomly displaced supercells, without the long-range forces of Born charges, which need a gap.", "Across weak bonds the value is the least sure: in three layered crystals, other random supercells moved it by 11 to 24%, and the ratio of the best direction to the worst by up to 37%.", "The strongest bonds set the cubic forces' share, which says little of a loosely held atom.", "The carriers' medians are weighted by the heat that each mode carries, and that of the free path needn't be the product of the other two. These medians follow whichever modes still carry the heat, so more scattering can raise them.", "The carriers' speed along a direction is only its part that way, and the figures that name no direction are of the mean.", "Branches are counted from the lowest at each wavevector.", "The phonons' mesh has 255 wavevectors, and a listed mode's share of the heat is that of all its equivalent wavevectors together. The modes nearest Γ also stand for the longer waves that the mesh misses, so their shares, and those of the lowest frequencies, depend on the mesh.", "Tunnelling between branches is in the conductivity, and is left out of the shares of the heat and of the medians.", "The grains' walls are taken to scatter every phonon. The values by axis within one grain have the bulk crystal's tunnelling.", "An element's sites are numbered in the order in which the structure lists them.", "The heat capacity and the diffusivity too are the vibrations' alone.", "The supercells' electrons are smeared by 0.2 eV, which weakens any anomaly that comes from the Fermi surface.", "Wavevectors q are in the reciprocal axes of the conventional cell."], "values": {"conductivity_W_per_m_K": 4.1, "conductivity_by_axis_W_per_m_K": {"a": 1.2, "b": 8.5, "c": 2.0}, "principal_conductivities_W_per_m_K": [0.94, 2.7, 8.5], "isotopically_pure_conductivity_W_per_m_K": 4.1, "conductivity_in_100_nm_grains_W_per_m_K": 2.5, "conductivity_by_axis_within_one_100_nm_grain_W_per_m_K": {"a": 0.53, "b": 5.8, "c": 0.98}, "frequency_below_which_heat_is_carried_in_100_nm_grains_cm-1": {"50%": 59, "90%": 163}, "percent_of_heat_by_the_lowest_three_branches_in_100_nm_grains": 42, "lattice_thermal_diffusivity_mm2_per_s": 2.3, "isochoric_heat_capacity_MJ_per_m3_K": 1.79, "heat_carriers": {"median_free_path_nm": 54, "median_speed_km_per_s": 2.0, "median_lifetime_ps": 23, "percent_of_heat_capacity_that_carries_half_the_heat": 0.92}, "heat_carriers_along_the_best_direction": {"median_speed_km_per_s": 1.7, "median_lifetime_ps": 15, "percent_of_heat_capacity_that_carries_half_the_heat": 1.3}, "heat_carriers_along_the_worst_direction": {"median_speed_km_per_s": 1.2, "median_lifetime_ps": 64, "percent_of_heat_capacity_that_carries_half_the_heat": 0.08}, "frequency_below_which_heat_is_carried_cm-1": {"50%": 38, "90%": 132}, "percent_of_heat_by_frequency_cm-1": {"0 to 20": 17, "20 to 40": 36, "40 to 60": 15, "60 to 80": 10, "80 to 100": 6, "100 to 120": 4, "120 to 140": 3, "140 to 160": 3, "160 to 180": 2, "over 180": 4}, "percent_of_heat_by_branch": {"1": 21, "2": 21, "3": 16, "4": 5, "5": 8, "6": 2, "7 to 72": 26}, "modes_that_carry_the_most_heat": [{"branch": 3, "at": "q = (0, 1/17, 0)", "equivalent_wavevectors": 2, "frequency_cm-1": 28, "speed_km_per_s": 4.7, "lifetime_ps": 70, "percent_of_heat": 3.5}, {"branch": 3, "at": "q = (1/5, 1/17, −1/3)", "equivalent_wavevectors": 4, "frequency_cm-1": 31, "speed_km_per_s": 3.8, "lifetime_ps": 48, "percent_of_heat": 3.5}, {"branch": 2, "at": "q = (0, 0, 1/3)", "equivalent_wavevectors": 2, "frequency_cm-1": 17, "speed_km_per_s": 2.4, "lifetime_ps": 150, "percent_of_heat": 2.9}, {"branch": 2, "at": "q = (0, 1/17, 0)", "equivalent_wavevectors": 2, "frequency_cm-1": 14, "speed_km_per_s": 2.6, "lifetime_ps": 170, "percent_of_heat": 2.6}, {"branch": 1, "at": "q = (1/5, 0, 0)", "equivalent_wavevectors": 2, "frequency_cm-1": 14, "speed_km_per_s": 2.2, "lifetime_ps": 140, "percent_of_heat": 2.1}, {"branch": 1, "at": "q = (0, 1/17, 0)", "equivalent_wavevectors": 2, "frequency_cm-1": 10, "speed_km_per_s": 2.0, "lifetime_ps": 180, "percent_of_heat": 1.8}, {"branch": 3, "at": "q = (1/5, 1/17, 0)", "equivalent_wavevectors": 4, "frequency_cm-1": 33, "speed_km_per_s": 3.2, "lifetime_ps": 36, "percent_of_heat": 1.7}, {"branch": 1, "at": "q = (0, 1/17, 1/3)", "equivalent_wavevectors": 4, "frequency_cm-1": 18, "speed_km_per_s": 2.0, "lifetime_ps": 71, "percent_of_heat": 1.5}], "heat_capacity_weighted_anharmonic_linewidth_percent_of_frequency": 1.2, "cubic_forces_at_classical_thermal_displacements_percent_of_harmonic": 15, "four_phonon_percent_of_heat_carrying_phonons_scattering": 4, "tunnelling_percent_of_conductivity": 4}, "structure": {"cell": {"a": 10.087, "b": 3.495, "c": 15.586, "beta": 108.17}, "sites": [["Nb", "2e", 0.0351, 0.25, 0.3825], ["Nb", "2e", 0.3338, 0.25, 0.0389], ["Nb", "2e", 0.3886, 0.25, 0.7066], ["Se", "2e", 0.1235, 0.25, 0.5671], ["Se", "2e", 0.406, 0.25, 0.2241], ["Se", "2e", 0.4619, 0.25, 0.906], ["Se", "2e", 0.5807, 0.25, 0.4124], ["Se", "2e", 0.7551, 0.25, 0.586], ["Se", "2e", 0.7784, 0.25, 0.2518], ["Se", "2e", 0.8281, 0.25, 0.0754], ["Se", "2e", 0.8394, 0.25, 0.9254], ["Se", "2e", 0.934, 0.25, 0.7368]], "relaxed_in": "r²SCAN+rVV10", "starting_structure": "a measured one from the Crystallography Open Database"}, "ground_state": {"method": "r²SCAN+rVV10", "program": "dft", "energy_above_hull_meV_per_atom": 0, "magnetic_order": "none"}, "notes_on_the_results": {"notes": ["The direction of the lowest principal value lies 21° from a.", "In r²SCAN+rVV10 the crystal has no gap, or one of under 0.1 eV. Heat that electrons carry, which is most of a good metal's, is left out, and so is their scattering of phonons. In our test, InAs, InSb and black phosphorus, whose calculated gaps are under 0.1 eV, came within 13% of their measured conductivities. Cu, TiC and θ-TaN came within 15% of the lattice's part in published calculations that have that scattering, but W was 4 times as high. Al was about 2 to 3.5 times as high as published even without it. TiN, HfN, TaC and NbC, which were checked for their high values, were 4 to 9 times as high as published lattice parts.", "The conductivity would be 4% higher without four-phonon scattering, and unchanged in the relaxation-time approximation.", "Our own correction for the longest sound waves, which phono3py's mesh samples poorly, gives 13% of the conductivity.", "Tunnelling isn't calculated again for the mean values without four-phonon scattering, with one isotope of each element and in grains, but is held at 0.15 W/(m K).", "By the fitted force constants, the lowest optical mode at Γ is 41 cm⁻¹, with 73% of its kinetic energy on Se (16% on Se5 and 15% on Se6) and 27% on Nb (19% on Nb3); and the lowest mode of the waves that double the cell, at q = (1/2, 0, 1/2), is 17 cm⁻¹, moving the atoms mostly along b, with 72% of its kinetic energy on Se and 28% on Nb (11% on Nb1). Under 40 cm⁻¹ the fit can be off by tens of cm⁻¹, and can hide a weak instability.", "A separate calculation of its harmonic spectrum, by frozen waves, found no imaginary mode at its own wavevectors."]}, "run_times": {"this_property": ["Drawing of randomly displaced supercells: 2 s on 4 vCPUs (Intel Xeon).", "r²SCAN+rVV10 single point, 74 runs: from 64 s (72 atoms, 18 k-points) to 3.0 min (120 atoms, 24 k-points) on 16 vCPUs, summing to 2.0 h.", "phono3py and FourPhonon, phonon Boltzmann transport with three-phonon scattering and randomly sampled four-phonon processes, after a fit of force constants to given forces (24 atoms, 255 three-phonon q-points): 8.2 min on 16 vCPUs (AMD EPYC).", "Together these used 34 vCPU-hours."]}}